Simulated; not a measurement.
{"formula": "La2Pd4As3Te", "space_group": "P-4m2", "property": "optical response and colour of a metal", "method": {"name": "r²SCAN", "program": "dft", "known_error": "In our tests on 21 metals, its reflectance near 633 nm missed the measured one by 4 percentage points in the median, but by 19 to 28 in copper, TiN and AuAl₂, and in an earlier test by 38 in VN."}, "notes": ["The spectrum is that of independent particles, without local fields or spin–orbit coupling. The free electrons' damping isn't calculated, but taken as 0.1 eV. The transitions between bands are smeared by 0.1 eV, and their lifetimes, which would smooth peaks and dips, are left out.", "A reflectance is a flat surface's at normal incidence, and the colour is that of its mirror reflection in daylight. They and ε are means over polarisations. The film is free-standing and has that mean ε, and the sunlight is AM1.5G. The sphere is far smaller than the wavelength, and a value for a range is a mean over photon energy. The dip is the lowest clear local minimum from 390 to 750 nm, and its place is only rough.", "r²SCAN misplaces the f levels of La, so the transitions from or to them are unreliable.", "The lowest plasmon is taken as the first energy at which ε₁ rises through zero with an ε₂ under 2, or under 5 if that zero is sharp. The strongest peak of energy loss can lie far higher. Over 8 eV ε₁ often grazes zero, so the plasmon can be many eV wide, and another zero could have counted. Its energy hasn't been tested against measurement."], "values": {"unscreened_plasma_energy_of_free_electrons_eV": 3.87, "least_unscreened_plasma_energy_over_polarisations_eV": 3.2, "polarisation_of_plasmon_and_onset": "across c", "lowest_plasmon_eV": 14.06, "interband_onset_eV": null, "reflectance_percent": {"450 nm": 46, "550 nm": 43, "633 nm": 47, "650 nm": 47}, "permittivity_at_633_nm": {"ε1": 1.5, "ε2": 15}, "dip_in_reflectance": {"wavelength_nm": 560, "reflectance_percent": 43}, "interband_ε2": {"0.5 eV": 52, "0.75 eV": 33, "1 eV": 21, "1.25 eV": 15, "1.5 eV": 12, "2 eV": 14, "3 eV": 10, "5 eV": 8.7}, "colour_CIELAB": {"L*": 72, "a*": 1, "b*": -2, "C*": 3}, "sunlight_absorbed_by_an_opaque_piece_percent": 47, "daylight_through_a_10_nm_film_percent": 32, "width_of_hyperbolic_range_eV": 0.0, "absorption_of_a_small_sphere_in_water_um2_per_um3": {"400 to 700 nm": 18, "700 to 1350 nm": 8.5}, "mean_interband_ε2_from_800_to_2500_nm": 24}, "structure": {"cell": {"a": 4.522, "c": 10.156}, "sites": [["La", "2g", 0, 0.5, 0.2342], ["Pd", "1a", 0, 0, 0], ["Pd", "1b", 0.5, 0.5, 0], ["Pd", "2g", 0, 0.5, 0.633], ["As", "1c", 0.5, 0.5, 0.5], ["As", "2g", 0, 0.5, 0.8751], ["Te", "1d", 0, 0, 0.5]], "relaxed_in": "r²SCAN", "starting_structure": "a calculated one from the Alexandria database"}, "ground_state": {"method": "r²SCAN", "program": "dft", "energy_above_hull_meV_per_atom": 124, "magnetic_order": "none"}, "notes_on_the_results": {"notes": ["The free electrons' plasma energy is 3.87 eV (4.2 across c and 3.2 along c). The plasmon is given for light polarised across c, where the crystal conducts best. That polarisation's ε₁ first rises through zero at 1.60 eV, but with an ε₂ of 12 that is too damped to count as a plasmon. The lowest zero that is sharp, or has little loss, is the plasmon at 14.06 eV.", "Up to 8 eV, the mean ε₂ of the transitions between bands has a local peak of 15 at 1.8 eV. For light polarised across c, the ε₂ of the transitions between bands is already over 1 at 0.3 eV, the lowest energy that is looked at, so no onset is given. A clear window, in which it stays under 1 just above the plasmon, is looked for only where the plasmon lies under 5 eV.", "The absorption of a small sphere of it in water has no strong, clear peak between 0.5 and 5 eV, but rises to 50 μm² per μm³ by 5 eV. The sphere's plasmon needs ε₁ near −3.5 and a small ε₂.", "From 2.56 eV to 3.28 eV, ε₁ is negative for one polarisation and positive for another, and that is the widest of several such stretches. But to count as hyperbolic it has to be larger in size than ε₂ in both, and no such range is 0.05 eV wide. Within that stretch it comes nearest at 2.68 eV, where ε is −1.1 + 14i across c and 1.8 + 12i along c."]}, "run_times": {"this_property": ["r²SCAN single point with independent-particle optics (10 atoms, 294 k-points, 147-point k-mesh for the optics, 183 bands, k·p interpolation between the k-points): 97 s on 4 vCPUs (AMD EPYC)."]}}